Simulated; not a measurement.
{"formula": "LiCaGa4", "space_group": "P-6m2", "property": "electric field gradients and quadrupole couplings", "method": {"name": "r²SCAN", "program": "dft", "known_error": "In our tests on 74 crystals, 83 quadrupole couplings of various elements lay typically 10% from the measured ones, and within 25% four times in five, though small ones can be far off."}, "notes": ["The gradients are for atoms at rest. Vzz is the tensor's principal value of largest size. A coupling is the size of eQVzz/h, for the isotope's tabulated quadrupole moment Q (Stone, IAEA, INDC(NDS)-0833, 2021). A site's number counts its element's sites in the structure's order."], "caution": "Some of these results are doubtful; see the notes after them.", "structure": {"cell": {"a": 4.328, "c": 7.034}, "sites": [["Li", "1a", 0, 0, 0], ["Ca", "1b", 0, 0, 0.5], ["Ga", "2h", "1/3", "2/3", 0.1901], ["Ga", "2i", "2/3", "1/3", 0.2601]], "relaxed_in": "r²SCAN", "starting_structure": "a calculated one from the Alexandria database"}, "values": {"sites": {"Li": {"Vzz_1e21_V_per_m2": 0.01}, "Ca": {"Vzz_1e21_V_per_m2": 0.59, "asymmetry": 0.0, "isotope": "43Ca", "quadrupole_coupling_size_MHz": 0.579, "highest_NQR_line_MHz": 0.124}, "Ga1": {"Vzz_1e21_V_per_m2": 2.89, "asymmetry": 0.0, "Vzz_axis": "along c (towards a neighbouring Ga)", "isotope": "69Ga", "quadrupole_coupling_size_MHz": 11.9, "highest_NQR_line_MHz": 5.97}, "Ga2": {"Vzz_1e21_V_per_m2": 9.87, "asymmetry": 0.0, "Vzz_axis": "along c", "isotope": "69Ga", "quadrupole_coupling_size_MHz": 40.8, "highest_NQR_line_MHz": 20.4}}}, "ground_state": {"method": "r²SCAN", "program": "dft", "energy_above_hull_meV_per_atom": 2, "magnetic_order": "none"}, "notes_on_the_results": {"notes": ["By Löwdin's projections, Ga1's p orbital along the axis of Vzz holds 0.76 electrons, and the two across it 0.81 each on average; Ga2's p orbital along the axis of Vzz holds 0.63 electrons, and the two across it 0.81 each on average. These counts move charge from anions to cations, so they compare only between sites with like neighbours, and to about 0.03 electron. In our tests an imbalance of under 0.2 electron followed the gradient poorly.", "At Li and Ca, a coarser mesh of k-points may change the gradient by up to a quarter, or by 0.04 × 10²¹ V/m² where it is small.", "At Li the asymmetry comes out as 0.00, and 7Li's coupling and highest NQR line as 0.013 and 0.006 MHz. Only Vzz is given as a value, and it shows only that the gradient is near zero, since in a metal so small a one may be mostly the k-mesh's noise."]}, "run_times": {"this_property": ["r²SCAN single point with electric field gradients (6 atoms, 4,332 k-points): 24 s on 16 vCPUs (Intel Xeon).", "r²SCAN single point with electric field gradients (6 atoms, 2,025 k-points): 26 s on 4 vCPUs (Intel Xeon).", "r²SCAN single point (6 atoms, 1,008 k-points): 31 s on 4 vCPUs (Intel Xeon).", "Together these used 10 vCPU-minutes."]}}